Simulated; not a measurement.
{"formula": "Y2Ag3Zn", "space_group": "Pmm2", "property": "electric field gradients and quadrupole couplings", "method": {"name": "r²SCAN", "program": "dft", "known_error": "In our tests on 74 crystals, 83 quadrupole couplings of various elements lay typically 10% from the measured ones, and within 25% four times in five, though small ones can be far off."}, "notes": ["The gradients are for atoms at rest. Vzz is the tensor's principal value of largest size. A coupling is the size of eQVzz/h, for the isotope's tabulated quadrupole moment Q (Stone, IAEA, INDC(NDS)-0833, 2021). A site's number counts its element's sites in the structure's order."], "caution": "Some of these results are doubtful; see the notes after them.", "values": {"sites": {"Y1": {"Vzz_1e21_V_per_m2": -0.84, "asymmetry": 0.42}, "Y2": {"Vzz_1e21_V_per_m2": 0.5, "asymmetry": 0.47}, "Ag1": {"Vzz_1e21_V_per_m2": 12.2, "asymmetry": 0.23}, "Ag2": {"Vzz_1e21_V_per_m2": 14.4, "asymmetry": 0.24}, "Ag3": {"Vzz_1e21_V_per_m2": 12.5, "asymmetry": 0.28}, "Zn": {"Vzz_1e21_V_per_m2": 8.36, "asymmetry": 0.17, "Vzz_axis": "along a", "isotope": "67Zn", "quadrupole_coupling_size_MHz": 24.7, "highest_NQR_line_MHz": 7.35}}}, "structure": {"cell": {"a": 3.455, "b": 4.629, "c": 8.051}, "sites": [["Y", "1a", 0, 0, 0], ["Y", "1b", 0, 0.5, 0.5012], ["Ag", "1c", 0.5, 0, 0.3372], ["Ag", "1c", 0.5, 0, 0.6778], ["Ag", "1d", 0.5, 0.5, 0.1558], ["Zn", "1d", 0.5, 0.5, 0.8302]], "relaxed_in": "r²SCAN", "starting_structure": "a calculated one from the Alexandria database"}, "ground_state": {"method": "r²SCAN", "program": "dft", "energy_above_hull_meV_per_atom": 47, "magnetic_order": "none"}, "notes_on_the_results": {"notes": ["At Y1, Y2, Ag1, Ag2 and Ag3, a coarser mesh of k-points may change the gradient by up to a quarter, or by 0.04 × 10²¹ V/m² where it is small."]}, "run_times": {"this_property": ["r²SCAN single point with electric field gradients (6 atoms, 3,094 k-points): 32 s on 16 vCPUs (AMD EPYC).", "r²SCAN single point with electric field gradients (6 atoms, 1,440 k-points): 60 s on 4 vCPUs (AMD EPYC).", "Together these used 13 vCPU-minutes."]}}